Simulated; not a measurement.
{"formula": "Ni(O2)2F2", "space_group": "Pca2_1", "property": "electronic permittivity and Born charges", "method": {"name": "HSE06 perturbation theory, with the ions held, on the structure from r²SCAN+rVV10, in its magnetic order", "program": "dft", "known_error": "In our tests of HSE06 on 15 magnetic insulators, beside four in which it gave no value or didn't finish, the electronic permittivity was typically 6% from the measured one, and no crystal's mean error was much over 10%, except in two compounds of Eu, whose values were 20 and 51% too high, but no tested crystal was made of layers or chains."}, "notes": ["The indices and the reflectance, at normal incidence, hold well below the gap and above the vibrations, and the polarisability is by Clausius and Mossotti's relation. A single permittivity is a mean over directions, and the single index and the reflectance follow from the mean electronic permittivity. The principal indices are listed lowest first, and the birefringence is their spread.", "Tensors have x along a and y in the plane of a and b, and a Born tensor is that of the atom at its site's listed position, with a row for each direction of the field. An element's sites are numbered in the structure's order.", "The structure's stability wasn't tested in HSE06.", "The remaining notes are on the crystal's structure and ground state.", "Without a U, the gap in r²SCAN+rVV10 of a compound with moments on an open d shell can be several times too narrow.", "r²SCAN+rVV10 can choose the wrong magnetic order, or give one to a crystal that really has none."], "caution": "The crystal's structure or ground state is in some doubt; see the notes after the results.", "structure": {"cell": {"a": 14.265, "b": 4.8, "c": 5.22}, "sites": [["Ni", "4a", 0.205, 0.3173, 0], ["O", "4a", 0.0512, 0.4846, 0.3078], ["O", "4a", 0.1098, 0.5766, 0.1616], ["O", "4a", 0.095, 1.0738, 0.8875], ["O", "4a", 0.081, 1.0071, 0.6669], ["F", "4a", 0.207, 0.0994, 0.3037], ["F", "4a", 0.1981, 0.5219, 0.6872]], "relaxed_in": "r²SCAN+rVV10", "starting_structure": "a calculated one from the Alexandria database"}, "values": {"electronic_permittivity": 2.46, "refractive_index": 1.57, "principal_refractive_indices": [1.459, 1.601, 1.642], "birefringence": 0.183, "reflectance_below_the_gap": 0.049, "electronic_polarisability_Å3_per_formula_unit": 6.99, "electronic_permittivity_tensor": [[2.56, 0, 0], [0, 2.13, 0], [0, 0, 2.7]], "born_charges_e": [{"site": "Ni", "mean": 1.78, "tensor": [[1.6, -0.03, 0.02], [0.06, 1.36, -0.05], [0.18, -0.1, 2.38]]}, {"site": "O1", "mean": -0.08, "tensor": [[-0.3, -0.2, 0.31], [0.22, 0.16, -0.21], [0.27, 0.15, -0.11]]}, {"site": "O2", "mean": 0.23, "tensor": [[0.46, 0.16, -0.32], [-0.23, -0.01, 0.23], [-0.27, -0.11, 0.25]]}, {"site": "O3", "mean": 0.08, "tensor": [[0.06, 0.13, 0.44], [0.04, 0.04, 0.22], [0, -0.01, 0.12]]}, {"site": "O4", "mean": 0.04, "tensor": [[0.02, -0.13, -0.47], [-0.09, 0.06, -0.23], [-0.1, 0, 0.04]]}, {"site": "F1", "mean": -1.03, "tensor": [[-0.91, -0.09, -0.62], [-0.18, -0.81, -0.01], [-0.29, 0.05, -1.37]]}, {"site": "F2", "mean": -1.01, "tensor": [[-0.93, 0.1, 0.57], [0.23, -0.8, 0.05], [0.26, 0.02, -1.31]]}]}, "ground_state": {"method": "r²SCAN+rVV10", "program": "dft", "energy_above_hull_meV_per_atom": 130, "magnetic_order": "antiferromagnetic"}, "notes_on_the_results": {"notes": ["The remaining notes are on the crystal's structure and ground state.", "The crystal's relaxation moved far from the starting structure."]}, "run_times": {"this_property": ["HSE06 single point (56 atoms, 6 k-points, spin-polarised): 3.6 min on 16 vCPUs (Intel Xeon).", "HSE06 DFPT permittivity and Born charges with their ground state (56 atoms, 6 k-points, further k-points of its own for the field's response, spin-polarised): 10 min on 32 vCPUs (AMD EPYC).", "Together these used 6.5 vCPU-hours."]}}